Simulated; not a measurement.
{"formula": "KCuC2", "space_group": "P4_2/mmc", "property": "band gap under pressure", "method": {"name": "r²SCAN, from cells of slightly less and more volume with the shape and atoms relaxed, at 0 K", "program": "dft", "known_error": "In our tests of r²SCAN on nine mostly stiff crystals without moments, the gap's dE/d ln V was on average 1.0 eV from the measured one and its dE/dP 7 meV per GPa, though a soft crystal's error per GPa can be many times that."}, "notes": ["The remaining notes are on the crystal's structure and ground state.", "In an intermetallic compound, boride, carbide or silicide of a transition metal, the gap in r²SCAN can be too wide as well as too narrow."], "values": {"gap_slope_with_pressure_meV_per_GPa": -119, "gap_slope_with_log_volume_eV": 1.9, "least_direct_gap_slope_with_log_volume_eV": 1.9, "hydrostatic_bulk_modulus_GPa": 15.9}, "structure": {"cell": {"a": 4.879, "c": 7.565}, "sites": [["K", "2e", 0, 0, 0.25], ["Cu", "2b", 0.5, 0.5, 0], ["C", "4k", 0.1276, 0.5, 0.5]], "relaxed_in": "r²SCAN", "starting_structure": "a measured one from the Crystallography Open Database"}, "ground_state": {"method": "r²SCAN", "program": "dft", "energy_above_hull_meV_per_atom": 261, "band_gap_eV": 2.0, "magnetic_order": "none"}, "notes_on_the_results": {"notes": ["With 2% less and more volume (steps of 0.02 in ln V), and the shape and atoms relaxed, the pressure changes by +0.33 and −0.31 GPa, which is a bulk modulus of 15.9 GPa. Each 1% of volume changes a by 0.04% and c by 0.91%.", "The r²SCAN gap changes by −38 meV when squeezed and by +37 meV when stretched, so dE/d ln V is 1.90 eV and dE/dP is −119.5 meV per GPa.", "The gap stays direct, so the least direct gap has nearly the same slope."]}, "run_times": {"this_property": ["r²SCAN relaxation in a fixed cell, 5 runs (8 atoms, 216 k-points): from 9 s (1 step) to 16 s (4 steps) on 4 vCPUs (AMD EPYC), summing to 61 s.", "r²SCAN single point with band energies, 3 runs (8 atoms, 75 k-points, bands at 34 k-points): 8 to 9 s each on 4 vCPUs (AMD EPYC), summing to 25 s.", "Together these used 5.7 vCPU-minutes."]}}